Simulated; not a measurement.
{"material": "HfO2 with Y on 12.5% of the cation sites and compensating vacancies on 3.12% of the O sites, with the dopants in quasi-random arrangement 2, stress-free", "series": ["HfO2 with 4 Y on cation sites and 2 anion vacancies, in a cell of 32 formula units, stress-free: the dopants' arrangement changes", "HfO2 with 4 X on cation sites and 2 anion vacancies, in a cell of 32 formula units, with the dopants in quasi-random arrangement 2, stress-free: the element X changes", "HfO2 with 2n Y on cation sites and n anion vacancies, in a cell of 32 formula units, with the dopants in quasi-random arrangement 2, stress-free: the number n changes"], "method": "Plane-wave PAW DFT in our DFT code, with static nuclei, in a neutral periodic cell of 32 formula units, Hf28Y4O62. Structures were searched with the learned potential PET-MAD, which also proposed the steps, and relaxed on r²SCAN+rVV10's forces at the k-point (¼, ¼, ¼). Values in r²SCAN, PBEsol and LDA are each relaxed again in that functional, on its own lattice, and HSE06's are single points on the r²SCAN+rVV10 structures. Energies, gaps and charges are taken on four k-points that include Γ, after a search for lower electronic states, which also tries spin in the main method, and in the others if the gap is narrow. A gap is between the last filled and the first empty level there, a defect's included. The smooth cutoff is centred at 570 eV, or 510 eV in HSE06. The cell's edges are free and its angles held. The polar phase's long axis is a, its polar and spacer layers alternate along b, and its polar axis is c. Space groups are those of the pure oxides. The starting state was tested for a plateau by relaxing its atoms further, towards 0.001 eV/Å, and then its cell if they moved, and any fall of over 0.5 meV per formula unit was kept. The reversed states and any minimum on a route weren't tested so. The cations are in one fixed quasi-random arrangement. Coordinations are Hoppe's effective ones, with their weighted bond lengths. The dopants' and vacancies' sites aren't searched again in the reversed state, so it can differ in energy. Uniform reversal is a climbing elastic band on which the rows of anions along c are held in step, as is the ions' net shift along a and b. The atoms are otherwise free. A barrier is its top over the starting state. That top wasn't tested for a second unstable direction, so a lower way may lie beside it. The polarisation is half the charge that a reversal moves along c, by Berry phases. Those phases, and the images' and the reversed state's energies, are at (¼, ¼, ¼). The steepest slope is the field along c at which the band's own path would run downhill throughout. Nothing is relaxed in a field, so it only estimates the intrinsic coercive field. Real films switch by nuclei and moving walls, at lower fields. The free path holds no atoms, and its barrier depends on the cell's size. It was searched with PET-MAD, on which its way between the saddles rests. The other methods have only the saddle that is highest in the main one.", "known_errors": ["The checks against measurements give mean differences, for r²SCAN+rVV10 unless another method is named. Our marks were set beforehand. A value's is in brackets, and changes between compositions or stresses have to be within 50% of their size, with 80% going the right way.", "The polarisation by the tetragonal route, against spontaneous ones inferred from Y-doped HfO2 films: 12% off on 3 values (mark 20%). This met our marks.", "That polarisation, against √3 times the remanent one of (111) HfO2 films with Ce, Y or Zr: 2.1 times as large on 5 values (mark 20%); the changes are 46% off; 2 of 2 go the right way. This missed our marks. A remanent value counts only the part of a film that is polar and switches.", "The steepest slope of a uniform reversal's energy against its polarisation, on the route where it's least, against the coercive fields along c of (111) HfO2 films with Ce, Y or Zr: 7.7 times as large on 5 values (mark 50%). This missed our marks. Films switch by nuclei and moving walls.", "Barriers have no measured values. Other dopants weren't checked, nor the effects of vacancies or strain.", "VASP's r²SCAN+rVV10 differs by 4% on 22 barriers (of 74 meV per formula unit on average).", "In undoped crystals, on 24 barriers (of 106 meV per formula unit on average), the differences from the RPA are 5% for r²SCAN+rVV10, 7% for r²SCAN, 5% for PBEsol, 9% for LDA and 12% for HSE06.", "The free path is searched twice, the second time harder, and the lower sound one is kept. ", "Our DFT code warns that the Berry phases' mesh is coarse, but 2×2×4 k-points changed 15 polarisations by 0.3% at most.", "Another quasi-random arrangement of the dopants changed 48 uniform barriers by 11% on average, and 37 meV per formula unit at most."], "doubts": ["Some of these results are doubtful; see the notes after them."], "starting_state": {"r²SCAN+rVV10": {"a_b_c_A": [5.231, 5.079, 5.099], "volume_per_cation_site_A3": 33.87, "by_element": {"Y": {"coordination": 6.8, "bond_A": 2.288, "bader_charge_e": 2.25}, "Hf": {"coordination": 6.5, "bond_A": 2.123, "bader_charge_e": 2.72}, "O": {"coordination": 3.3, "bond_A": 2.136, "bader_charge_e": -1.38}}, "mean_anion_shifts_from_fluorite_A": {"tetragonal_along_a": 0.283, "polar_along_c": 0.21, "antipolar_along_c": 0.206}}, "gap_eV": {"r²SCAN+rVV10": 4.36, "HSE06": 5.46}}, "uniform_reversal": {"by the tetragonal structure": {"motion": "The threefold oxygens go back through their fluorite sites, and the same layers end polar.", "barrier_meV_per_formula_unit": {"r²SCAN+rVV10": 25.6, "r²SCAN": 26.3, "PBEsol": 25.0, "LDA": 20.1, "HSE06": 24.2}, "polarisation_uC_per_cm2": {"r²SCAN+rVV10": 39.4, "r²SCAN": 38.6, "PBEsol": 40.1, "LDA": 38.0}, "steepest_slope_as_a_field_there_and_back_MV_per_cm": {"r²SCAN+rVV10": [9.9, 16.2], "r²SCAN": [9.3, 16.6], "PBEsol": [9.5, 15.2], "LDA": [11.9, 12.8]}, "reversed_state's_energy_meV_per_formula_unit": {"r²SCAN+rVV10": -11.1, "r²SCAN": -10.4, "PBEsol": -10.4, "LDA": -8.7}, "r²SCAN+rVV10": {"tetragonal_minimum": "a distorted one, in which only 43% of the Hf and Zr that could have eight bonds keep them", "anions'_mean_travel_against_the_cations_A": 0.438, "effective_charge_of_an_anion_over_that_travel_e": -1.97, "images": {"charge_switched_uC_per_cm2": [0.0, 5.0, 11.0, 17.8, 23.5, 29.6, 34.3, 41.0, 49.6, 59.1, 66.6, 73.2, 78.9], "energy_meV_per_formula_unit": [0.0, 6.4, 18.6, 25.6, 18.6, -0.8, -10.6, -1.1, 13.1, 21.5, 14.4, -1.9, -11.1], "largest_force_left_eV_per_A": 0.03}}, "top": {"r²SCAN+rVV10": {"a_b_c_A": [5.202, 5.1, 5.098], "volume_per_cation_site_A3": 33.81, "by_element": {"Y": {"coordination": 7.3, "bond_A": 2.316, "bader_charge_e": 2.26}, "Hf": {"coordination": 6.3, "bond_A": 2.119, "bader_charge_e": 2.73}, "O": {"coordination": 3.3, "bond_A": 2.136, "bader_charge_e": -1.38}}, "mean_anion_shifts_from_fluorite_A": {"tetragonal_along_a": 0.241, "polar_along_c": 0.104, "antipolar_along_c": 0.091}}, "gap_eV": {"r²SCAN+rVV10": 4.6, "HSE06": 5.68}}}, "with the layers changing roles": {"motion": "The spacer layers turn polar as the polar ones turn into spacers. Halfway is the Pbcn structure, or the tetragonal one where the antipolar shift vanishes.", "barrier_meV_per_formula_unit": {"r²SCAN+rVV10": 32.0, "r²SCAN": 30.9, "PBEsol": 30.5, "HSE06": 29.8}, "polarisation_uC_per_cm2": {"r²SCAN+rVV10": 40.3, "r²SCAN": 39.2, "PBEsol": 40.6}, "steepest_slope_as_a_field_there_and_back_MV_per_cm": {"r²SCAN+rVV10": [6.6, 5.7], "r²SCAN": [6.7, 5.9], "PBEsol": [6.2, 4.6]}, "reversed_state's_energy_meV_per_formula_unit": {"r²SCAN+rVV10": 21.3, "r²SCAN": 19.3, "PBEsol": 22.5}, "antipolar_shift_near_halfway_A": {"r²SCAN+rVV10": 0.02, "r²SCAN": 0.05, "PBEsol": 0.04}, "r²SCAN+rVV10": {"anions'_mean_travel_against_the_cations_A": 0.449, "effective_charge_of_an_anion_over_that_travel_e": -1.96, "images": {"charge_switched_uC_per_cm2": [0.0, 5.6, 10.8, 15.8, 18.8, 19.7, 24.7, 32.2, 43.5, 55.5, 67.0, 73.7, 80.5], "energy_meV_per_formula_unit": [0.0, 4.2, 11.3, 17.2, 19.5, 20.3, 21.5, 21.7, 17.2, 23.8, 32.1, 27.6, 21.3], "largest_force_left_eV_per_A": 0.05}}, "top": {"r²SCAN+rVV10": {"a_b_c_A": [5.216, 5.101, 5.099], "volume_per_cation_site_A3": 33.92, "by_element": {"Y": {"coordination": 7.1, "bond_A": 2.306, "bader_charge_e": 2.26}, "Hf": {"coordination": 6.3, "bond_A": 2.118, "bader_charge_e": 2.72}, "O": {"coordination": 3.3, "bond_A": 2.136, "bader_charge_e": -1.38}}, "mean_anion_shifts_from_fluorite_A": {"tetragonal_along_a": 0.264, "polar_along_c": -0.154, "antipolar_along_c": 0.146}}, "gap_eV": {"r²SCAN+rVV10": 4.37, "HSE06": 5.47}}}, "across the cation planes": {"motion": "The threefold oxygens go on through a plane of cations, by the Pbcm structure. That moves charge the opposite way to the other two routes.", "barrier_meV_per_formula_unit": {"r²SCAN+rVV10": 191.1, "r²SCAN": 201.4, "PBEsol": 183.9, "LDA": 184.8, "HSE06": 213.5}, "polarisation_uC_per_cm2": {"r²SCAN+rVV10": 77.8, "r²SCAN": 77.8, "PBEsol": 77.1, "LDA": 81.7}, "steepest_slope_as_a_field_there_and_back_MV_per_cm": {"r²SCAN+rVV10": [20.7, 22.9], "r²SCAN": [21.8, 23.6], "PBEsol": [21.3, 22.0], "LDA": [20.9, 22.2]}, "reversed_state's_energy_meV_per_formula_unit": {"r²SCAN+rVV10": 10.8, "r²SCAN": 12.6, "PBEsol": 9.7, "LDA": 9.9}, "r²SCAN+rVV10": {"anions'_mean_travel_against_the_cations_A": 0.839, "effective_charge_of_an_anion_over_that_travel_e": -2.02, "images": {"charge_switched_uC_per_cm2": [0.0, 8.5, 17.4, 27.5, 39.0, 52.7, 68.1, 90.4, 109.0, 125.7, 138.4, 147.4, 155.6], "energy_meV_per_formula_unit": [0.0, 9.6, 37.7, 75.5, 125.4, 173.6, 191.3, 182.5, 157.3, 88.8, 36.1, 17.2, 10.8], "largest_force_left_eV_per_A": 0.07}}, "top": {"r²SCAN+rVV10": {"a_b_c_A": [5.236, 5.025, 5.059], "volume_per_cation_site_A3": 33.28, "by_element": {"Y": {"coordination": 6.2, "bond_A": 2.249, "bader_charge_e": 2.22}, "Hf": {"coordination": 6.2, "bond_A": 2.117, "bader_charge_e": 2.71}, "O": {"coordination": 3.2, "bond_A": 2.122, "bader_charge_e": -1.37}}, "mean_anion_shifts_from_fluorite_A": {"tetragonal_along_a": 0.355, "polar_along_c": 0.576, "antipolar_along_c": 0.576}}, "gap_eV": {"r²SCAN+rVV10": 4.07, "HSE06": 5.15}}}}, "easiest_uniform_route": {"r²SCAN+rVV10": "by the tetragonal structure", "r²SCAN": "by the tetragonal structure", "PBEsol": "by the tetragonal structure", "HSE06": "by the tetragonal structure"}, "lowest_free_path_found": {"search": "PET-MAD relaxed 14 paths, towards 3 reversed states. The one that was kept, by its r²SCAN+rVV10 top, began as the route by the tetragonal structure, taken as a moving front. It has 2 high summits in PET-MAD, of which r²SCAN+rVV10 refined 1.", "barrier_meV_per_formula_unit": {"r²SCAN+rVV10": 9.4, "r²SCAN": 12.3, "PBEsol": 8.7, "LDA": 5.6, "HSE06": 9.6}, "r²SCAN+rVV10": {"barrier_eV_per_cell": 0.3, "barrier_over_the_lowest_uniform_one": 0.37, "rows_of_oxygen_at_the_top": {"under a fifth of the way": 1, "on their way": 4, "over four fifths of the way": 3}}, "top": {"r²SCAN+rVV10": {"a_b_c_A": [5.189, 5.091, 5.098], "volume_per_cation_site_A3": 33.67, "by_element": {"Y": {"coordination": 7.3, "bond_A": 2.312, "bader_charge_e": 2.26}, "Hf": {"coordination": 6.5, "bond_A": 2.126, "bader_charge_e": 2.73}, "O": {"coordination": 3.3, "bond_A": 2.142, "bader_charge_e": -1.38}}, "mean_anion_shifts_from_fluorite_A": {"tetragonal_along_a": 0.234, "polar_along_c": -0.115, "antipolar_along_c": -0.092}}, "gap_eV": {"r²SCAN+rVV10": 4.58, "HSE06": 5.68}}}, "changes": {"from": "HfO2 with Y on 12.5% of the cation sites and compensating vacancies on 3.12% of the O sites, stress-free", "the barrier to uniform reversal by the tetragonal structure, in meV per formula unit": {"r²SCAN+rVV10": -13.4, "r²SCAN": -15.0, "PBEsol": -10.9, "HSE06": -12.2, "methods_agree_on_the_sign": "yes among these, but there is no value in LDA", "note": "The other case's record lists a doubt on this."}, "the barrier to uniform reversal with the layers changing roles, in meV per formula unit": {"r²SCAN+rVV10": -17.3, "r²SCAN": -17.9, "PBEsol": -15.7, "HSE06": -16.1, "methods_agree_on_the_sign": "yes among these, but there is no value in LDA"}, "the barrier to uniform reversal across the cation planes, in meV per formula unit": {"r²SCAN+rVV10": 9.4, "r²SCAN": 11.4, "PBEsol": 7.2, "LDA": 7.4, "HSE06": 9.4, "methods_agree_on_the_sign": "yes"}, "the barrier on the lowest free path found, in meV per formula unit": {"r²SCAN+rVV10": -26.3, "r²SCAN": -23.8, "PBEsol": -24.2, "LDA": -25.3, "HSE06": -23.0, "methods_agree_on_the_sign": "yes", "note": "The two paths differ in kind, as only one has its rows in step at its top."}, "the polarisation that reverses by the tetragonal structure, in μC/cm²": {"r²SCAN+rVV10": 2.0, "r²SCAN": 1.9, "PBEsol": 2.2, "methods_agree_on_the_sign": "yes among these, but there is no value in LDA", "note": "The other case's record lists a doubt on this."}, "the polarisation that reverses across the cation planes, in μC/cm²": {"r²SCAN+rVV10": 7.6, "r²SCAN": 7.3, "PBEsol": 7.2, "LDA": 10.8, "methods_agree_on_the_sign": "yes"}}, "r²SCAN+rVV10_structure_at_the_top_by_the_tetragonal_structure": {"cell_A": [[10.403, 0.0, 0.0], [0.0, 10.2, 0.0], [0.0, 0.0, 10.196]], "fractional_positions": {"Y": "0.9979 0.9958 0.0121; 0.9902 0.2434 0.2659; 0.2460 0.0049 0.7566; 0.2458 0.4997 0.2538", "Hf": "0.9858 0.0034 0.5176; 0.9924 0.2472 0.7627; 0.0075 0.5028 0.0082; 0.0167 0.5112 0.5084; 0.9936 0.7381 0.2499; 0.0022 0.7570 0.7515; 0.2466 0.0123 0.2590; 0.2417 0.2451 0.0085; 0.2539 0.2425 0.5096; 0.2410 0.4955 0.7598; 0.2449 0.7369 0.9876; 0.2770 0.7314 0.5085; 0.5095 0.0170 0.9915; 0.5061 0.0072 0.5094; 0.4867 0.2451 0.2518; 0.4855 0.2566 0.7567; 0.5039 0.5057 0.0127; 0.5084 0.4940 0.5006; 0.5134 0.7440 0.2671; 0.4972 0.7519 0.7557; 0.7306 0.0109 0.2468; 0.7435 0.0048 0.7532; 0.7634 0.2466 0.0038; 0.7635 0.2536 0.5149; 0.7447 0.5009 0.2616; 0.7402 0.5071 0.7673; 0.7514 0.7500 0.0010; 0.7651 0.7432 0.5061", "O": "0.1397 0.1309 0.1364; 0.1137 0.0857 0.3876; 0.1283 0.1448 0.6299; 0.1095 0.1379 0.8846; 0.0905 0.3856 0.1454; 0.1513 0.3807 0.4135; 0.0741 0.4023 0.6691; 0.1603 0.3917 0.9068; 0.1352 0.6335 0.1150; 0.1197 0.6509 0.3823; 0.1590 0.6257 0.6252; 0.1009 0.6264 0.8700; 0.1309 0.8720 0.1776; 0.1026 0.8757 0.6225; 0.1372 0.8693 0.8912; 0.3852 0.0901 0.1393; 0.3570 0.1256 0.3866; 0.3943 0.1252 0.6319; 0.3664 0.1371 0.8913; 0.3480 0.3482 0.1418; 0.4063 0.3612 0.4026; 0.3317 0.3609 0.6501; 0.4063 0.3852 0.8915; 0.3955 0.6556 0.1200; 0.3809 0.6197 0.3808; 0.4065 0.6225 0.6251; 0.3495 0.6303 0.8647; 0.3670 0.8696 0.3557; 0.3627 0.8682 0.6217; 0.3949 0.8731 0.9062; 0.6248 0.1476 0.1149; 0.5961 0.1144 0.3588; 0.6377 0.1306 0.6097; 0.6114 0.1385 0.8601; 0.5744 0.4139 0.1753; 0.6566 0.3801 0.4095; 0.5823 0.4036 0.6641; 0.6580 0.3987 0.9211; 0.6522 0.6461 0.1495; 0.6194 0.6267 0.3983; 0.6566 0.6530 0.6546; 0.5970 0.6426 0.8978; 0.5769 0.8981 0.1504; 0.6477 0.8720 0.3966; 0.5934 0.8984 0.6580; 0.6507 0.8946 0.9035; 0.8672 0.1114 0.1391; 0.8440 0.1089 0.3959; 0.8868 0.1225 0.6424; 0.8547 0.1166 0.8833; 0.8229 0.3539 0.1637; 0.9067 0.3665 0.4280; 0.8239 0.3546 0.6782; 0.9134 0.3546 0.9171; 0.8946 0.6004 0.1486; 0.8667 0.6154 0.3922; 0.9005 0.6212 0.6428; 0.8495 0.6090 0.9020; 0.8477 0.8571 0.1422; 0.9242 0.8592 0.3924; 0.8476 0.8794 0.6282; 0.8859 0.8584 0.8731"}}, "notes_on_the_results": {"doubts": ["Of two searches for the stress-free polar phase, before any neutral vacancy was added, the less distorted cell was kept, which lay 23% of the way to another phase or variant. The other, at 37%, was 10 meV per formula unit lower in r²SCAN+rVV10.", "In LDA, the reversed state of the route with the layers changing roles relaxed to a structure nearer to the tetragonal phase. It ended 0.20 Å rms from the pure tetragonal phase, with 0 atoms over 0.7 Å from its sites, and 13% of the way to the polar phase.", "On the route across the cation planes, in r²SCAN+rVV10, r²SCAN, PBEsol and LDA, an atom ends on another site than its own, as when it fills a vacancy. That hop is part of the route's energies and of the charge that it moves."]}, "run_times": ["tighter r²SCAN+rVV10 relaxations of the phases in our DFT code, 4 runs (94 atoms): 125 to 224 s each on 8 vCPUs (AMD EPYC, Intel Xeon).", "one route's r²SCAN+rVV10 relaxations and elastic bands in our DFT code, with starts and steps from PET-MAD, 4 runs (94 atoms): 946 to 2,620 s each on 8 vCPUs (Intel Xeon).", "a search for paths with PET-MAD, and its r²SCAN+rVV10 saddles in our DFT code, 2 runs (94 atoms): 1,095 to 1,223 s each on 16 vCPUs (AMD EPYC, Intel Xeon).", "r²SCAN+rVV10 single points in our DFT code, with a search for lower electronic states and Bader charges (94 atoms): 1,533 s on 8 vCPUs (Intel Xeon).", "the phases, bands and saddle relaxed again in r²SCAN, in our DFT code, with steps from PET-MAD (94 atoms): 8,075 s on 8 vCPUs (Intel Xeon).", "tighter r²SCAN relaxations of the phases in our DFT code (94 atoms): 465 s on 8 vCPUs (Intel Xeon).", "r²SCAN single points in our DFT code, with a search for lower electronic states (94 atoms): 1,670 s on 8 vCPUs (Intel Xeon).", "the phases, bands and saddle relaxed again in PBEsol, in our DFT code, with steps from PET-MAD (94 atoms): 2,051 s on 8 vCPUs (Intel Xeon).", "tighter PBEsol relaxations of the phases in our DFT code (94 atoms): 280 s on 8 vCPUs (Intel Xeon).", "PBEsol single points in our DFT code, with a search for lower electronic states (94 atoms): 308 s on 8 vCPUs (Intel Xeon).", "the phases, bands and saddle relaxed again in LDA, in our DFT code, with steps from PET-MAD (94 atoms): 2,634 s on 8 vCPUs (Intel Xeon).", "tighter LDA relaxations of the phases in our DFT code (94 atoms): 301 s on 8 vCPUs (Intel Xeon).", "LDA single points in our DFT code, with a search for lower electronic states (94 atoms): 310 s on 8 vCPUs (Intel Xeon).", "HSE06 single points in our DFT code, with a search for lower electronic states (94 atoms): 4,268 s on 16 vCPUs (AMD EPYC).", "r²SCAN+rVV10 single points in our DFT code, with a search for lower electronic states and Berry phases (94 atoms): 3,554 s on 8 vCPUs (Intel Xeon).", "r²SCAN single points in our DFT code, with a search for lower electronic states and Berry phases (94 atoms): 2,055 s on 8 vCPUs (AMD EPYC).", "PBEsol single points in our DFT code, with a search for lower electronic states and Berry phases (94 atoms): 1,832 s on 8 vCPUs (Intel Xeon).", "LDA single points in our DFT code, with a search for lower electronic states and Berry phases (94 atoms): 642 s on 8 vCPUs (Intel Xeon)."]}